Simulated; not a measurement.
{"formula": "GeO2", "space_group": "P3_121", "property": "the cohesive energy", "method": {"name": "diffusion Monte Carlo on cohesion, starting from the crystal as relaxed in r²SCAN", "program": "QMCPACK 4.4.0; Quantum ESPRESSO 7.5", "as_run": ["QMCPACK calculated the energy by diffusion Monte Carlo, with the nodes of LDA's orbitals, for the structure that r²SCAN relaxed, and moved no atom."], "by_quantity": ["cohesive energy: diffusion Monte Carlo"], "in_general": "Fixed-node diffusion Monte Carlo on LDA's orbitals with ccECP pseudopotentials, extrapolated from two supercells and two time steps, without vibrations or spin–orbit coupling. In our tests this set-up missed twelve simple crystals' measurements without zero-point energy (Goldzak et al., 2022) by 0.05 eV per atom on average and 0.12 at most. r²SCAN's average was 0.06. This set-up missed some compounds of Ti or later groups' metals by up to 0.8. Quantum ESPRESSO gives the crystal's orbitals and size corrections, and QMCPACK its energy. The free atoms are QMCPACK's on PySCF's orbitals, or PySCF's alone for H, Li, Be, Na and Mg. Our own scripts extrapolate the energies.", "caveats": ["In our tests, compounds of Ga, Ge, In, Sn, Pb and Bi, whose pseudopotentials have the outer d shell in the core, were bound from 0.5 eV too strongly to 1.2 too weakly for each such atom, so the cohesive energy of GeO₂ may be off by up to 0.40 eV per atom, beyond its error.", "Spin–orbit coupling, which is left out, lowers the free atoms by about 0.04 eV per atom, by measured or calculated levels, so the cohesive energy of GeO₂ is too high by up to about that much, here and in a functional alike.", "The error is that of the walks' statistics and of the extrapolation from two supercells to an endless crystal, with an allowance for the fixed nodes and the pseudopotentials. That allowance, 0.06 eV per atom, mostly cancels between two forms of one formula. But a run scatters by about 0.02, or about its statistical error where that is larger, and such scatter doesn't cancel."]}, "notes": ["QMCPACK calculated the energy by diffusion Monte Carlo, with the nodes of LDA's orbitals, for the structure that r²SCAN relaxed, and moved no atom.", "The error is that of the walks' statistics and of the extrapolation from two supercells to an endless crystal, with an allowance for the fixed nodes and the pseudopotentials. That allowance, 0.06 eV per atom, mostly cancels between two forms of one formula. But a run scatters by about 0.02, or about its statistical error where that is larger, and such scatter doesn't cancel. The statistical error is a chosen aim, which longer walks would lower."], "caution": "Some of these results are doubtful; see the notes after them.", "structure": {"cell": {"a": 4.988, "c": 5.676}, "sites": [["Ge", "3a", 0.4511, 0, "1/3"], ["O", "6c", 0.093, 0.6969, 0.4233]], "relaxed_in": "r²SCAN", "starting_structure": "a measured one from the Crystallography Open Database"}, "values": {"cohesive_energy_by_diffusion_Monte_Carlo_in_eV_per_atom": 5.07, "correction_by_diffusion_Monte_Carlo_to_the_cohesive_energy_in_eV_per_atom": null}, "notes_on_the_results": {"notes": ["Cohesive energy by diffusion Monte Carlo: 5.07 ± 0.08 eV per atom, from free atoms with the same pseudopotentials, without zero-point motion.", "r²SCAN itself gives 4.95 eV per atom. The difference, 0.12, doesn't count as a correction, since this set-up may have a larger error for such a compound.", "The walks were in supercells of 9 and 54 atoms at a time step of 0.025 Ha⁻¹, and in the smaller at 0.05 too. Their cohesive energies were first corrected in LDA, by +0.033 and −0.001 eV per atom for their k-points, and by −0.696 and −0.116 for their size, after Kwee, Zhang and Krakauer (2008). The extrapolation to an endless crystal then changes the larger's by +0.033, and that to no time step by −0.050. The walks' statistics alone give an error of 0.025. In our tests, compounds of Ga, Ge, In, Sn, Pb and Bi, whose pseudopotentials have the outer d shell in the core, were bound from 0.5 eV too strongly to 1.2 too weakly for each such atom, so the cohesive energy of GeO₂ may be off by up to 0.40 eV per atom, beyond its error. Spin–orbit coupling, which is left out, lowers the free atoms by about 0.04 eV per atom, by measured or calculated levels, so the cohesive energy of GeO₂ is too high by up to about that much, here and in a functional alike."], "on_the_method": {"uncertainty_of_the_calculation": {"cohesive energy": "0.08 eV per atom"}}}, "run_times": {"this_calculation": ["Quantum ESPRESSO, LDA ground states without and with the KZK finite-size correction (9 atoms, 144 k-points, 420 Ry cutoff): 3.9 min on 16 vCPUs (Intel Xeon)."]}}